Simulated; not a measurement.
{"property": "hyperfine couplings of a paramagnetic defect, as ESR and ENDOR would see them", "host": "β-Ga₂O₃", "formula": "Ga2O3", "defect": "Zn on a site of Ga next to an interstitial H", "symbol": "Zn_Ga–H_i", "charge": 1, "spin_S": "1/2", "lies_on": "site 1 of Ga's 2 kinds (4 O at a mean 1.84 Å in the crystal)", "method": "Every coupling is calculated by DFT, and not measured, in the plane-wave PAW program VASP 6.6.1 (a patched build), with the tensors as in Szász, Hornos, Marsman and Gali (Phys. Rev. B 88, 075202). Each is under its method's name: the screened hybrid HSE06; DD-PBE0, an unscreened hybrid with a share of 1/ε∞ = 0.265 of exact exchange (with ε∞ from r²SCAN in our DFT code); the meta-GGA r²SCAN; or the GGA PBEsol. With less exact exchange a trapped carrier tends to spread further. The cell has 170 sites, on r²SCAN's lattice from our DFT code, with the Γ point alone, a cutoff of 405 eV and the PAW files Ga_d_GW, H, O and Zn_GW. The starting structure and the spin came from an earlier search over sites, shapes and spins, in r²SCAN and HSE06 in our DFT code. HSE06 relaxed it at that spin, aiming at forces under 0.05 eV/Å. Each method was then made self-consistent at that one structure and spin, from HSE06's orbitals. The contact term includes VASP's perturbative term for the core's polarisation at O, which VASP finds with a GGA's potential in every method. It leaves out the frozen core's polarisation at Ga and Zn. The calculation is scalar-relativistic, with no spin–orbit coupling, and so has no g shift and no orbital term. It has no vibrations either. Nuclear spins, moments and abundances are from EasySpin's table, after Stone (IAEA INDC(NDS)-0658 and 0650). For Zn the quadrupole moment is from Stone's later table (INDC(NDS)-0833).", "lab_check": "For nuclei other than transition-metal guests' own, the method passed its check against 73 measured couplings of 45 centres: HSE06's median error in a coupling's size was 7%, with 65 within 30%. DD-PBE0's was 7%, r²SCAN's 10% and PBEsol's 19%. HSE06's median error in 16 measured quadrupole couplings' sizes was 8%, and 58 of 71 centres had the point group of their source's model. Signs weren't checked, and many of the measured values were read from abstracts or from others' tables. Another 8 measured centres have no finished calculation.", "known_error": "In tests in HSE06 on a few centres, the largest coupling of the atom with the most spin changed by up to 7% in a cell twice as large (5 centres, in SiC, AlN, Si₃N₄ and HfO₂), by up to 3% with a higher cutoff and finer grids (9 centres), and by under 1% when relaxed further (10). In the first two of those tests, weaker couplings changed by up to 11% and 6%. All of those were at the Γ point. For five more centres in smaller cells of InGaZnO₄, In₂O₃ and ZnO, three of them at a mean-value point, the higher cutoff and finer grids changed none by over 4%. In narrower gaps the spin reaches further, and the errors are larger: for Se⁺ in Si, in PBEsol, 512 sites on a mesh changed the nearest Si's coupling by about 20%, and a weaker one by over a factor of two. Each PAW file was tested on a few small radicals or free ions, against all-electron X2C in PySCF in the same functional, with the coupling's operator by our own code. Each isotope below has VASP's error in a for the worst test with s-like spin, and for the worst with pure p or d spin, whose a comes from polarisation alone, where there was such a test. Those errors are percentages of the all-electron HSE06 value, and a positive one lies on the side away from zero. With p or d spin, much of r²SCAN's and PBEsol's difference from HSE06 in a is this error in the core's treatment, so b and the atoms' spins compare the functionals more fairly. The field gradients weren't tested in that way. Quadrupole couplings of B, Zn, Ga, Ge and In may be somewhat off. Searching 61 defects again, with three times the random moves, found a lower state at 7 of their 183 stable charges (4%).", "definitions": "Couplings are for H = S·A·I, with the state's whole spin S, and include the sign of the isotope's magnetic moment. The isotropic part a is the contact term. The axial part b is half of the dipolar principal value of largest size, so an axial tensor has a + 2b along its axis and a − b across it. At g = 2, 28.0 MHz splits a line by 1 mT. Vzz is the electric field gradient's principal value of largest size, and η is |Vxx − Vyy|/|Vzz|. In the methods other than HSE06, b and Vzz are from the principal values whose axes lie nearest to HSE06's. An atom's spin is the net spin, in electrons, of all the space that is nearer to it than to any other atom, so a vacancy's is shared among its neighbours. The parts by angular momentum are those within its PAW sphere, which misses much of a diffuse orbital and can take in some of a neighbour's. Places are in Å from the defect's middle. They and the axes are in the Cartesian frame of the primitive cell below. A small v is a vacancy.", "structure_in_HSE06": {"in_words": "One Zn lies on a 4-fold site of Ga, with 4 O at 1.84 to 2.04 Å and 1 H at 2.37 Å. One H lies between the sites, with 1 O at 1.02 Å. Those two atoms are 2.37 Å apart.", "atoms_as_element_x_y_z_spin": ["Zn 0.47 0.78 0.76 0.00", "H -0.47 -0.78 -0.76 0.00", "O -0.69 -0.82 0.24 0.00", "O -0.20 -0.76 -2.21 0.00", "O 0.74 0.76 2.58 0.01", "O 1.69 0.75 -0.70 0.00", "O -0.71 2.32 0.24 0.74", "Ga 0.33 -2.35 0.73 0.00", "Ga -2.73 -0.77 0.09 0.00", "Ga -1.16 -2.31 -2.64 0.00", "Ga -1.18 0.77 -2.63 0.00", "O -2.48 -2.27 -1.33 0.00", "O 1.61 -2.28 -0.61 0.00", "O -2.51 0.75 -1.33 0.00", "Ga 1.83 -0.74 -2.04 0.00", "O -0.21 2.28 -2.13 0.20"]}, "spin_on_all_atoms_by_element": {"HSE06": {"Ga": -0.02, "H": 0.0, "O": 1.02, "Zn": 0.0}, "DD-PBE0": {"Ga": -0.02, "H": 0.0, "O": 1.02, "Zn": 0.0}, "r²SCAN": {"Ga": -0.02, "H": 0.0, "O": 1.01, "Zn": 0.01}, "PBEsol": {"Ga": -0.01, "H": 0.0, "O": 1.0, "Zn": 0.01}}, "isotopes": {"⁶⁷Zn": {"I": "5/2", "γ/2π_MHz/T": 2.669, "Q_barn": 0.122, "natural_abundance_percent": 4.1, "tests_on_radicals": {"with s-like spin": {"all_electron_a_in_HSE06_MHz": 577, "VASP's_error_percent": {"HSE06": -2, "r²SCAN": -1, "PBEsol": 0}}, "VASP's_error_in_b_in_HSE06_percent": 3}}, "¹H": {"I": "1/2", "γ/2π_MHz/T": 42.577, "natural_abundance_percent": 99.9885, "tests_on_radicals": {"with s-like spin": {"all_electron_a_in_HSE06_MHz": 1440, "VASP's_error_percent": {"HSE06": 0, "r²SCAN": 1, "PBEsol": 0}}}}, "¹⁷O": {"I": "5/2", "γ/2π_MHz/T": -5.774, "Q_barn": -0.0256, "natural_abundance_percent": 0.038, "tests_on_radicals": {"with s-like spin": {"all_electron_a_in_HSE06_MHz": -275, "VASP's_error_percent": {"HSE06": 3, "r²SCAN": 15, "PBEsol": 6}}, "with pure p spin": {"all_electron_a_in_HSE06_MHz": -58.8, "VASP's_error_percent": {"HSE06": 5, "r²SCAN": 69, "PBEsol": 19}}, "VASP's_error_in_b_in_HSE06_percent": 2}}, "⁶⁹Ga": {"I": "3/2", "γ/2π_MHz/T": 10.248, "Q_barn": 0.171, "natural_abundance_percent": 60.108, "tests_on_radicals": {"with s-like spin": {"all_electron_a_in_HSE06_MHz": 1783, "VASP's_error_percent": {"HSE06": -1, "r²SCAN": -3, "PBEsol": 0}}, "with pure p spin": {"all_electron_a_in_HSE06_MHz": -310, "VASP's_error_percent": {"HSE06": 22, "r²SCAN": 31, "PBEsol": 5}}, "VASP's_error_in_b_in_HSE06_percent": -2}}}, "about_the_shells": "No symmetry was imposed on the runs. The approximate point group has those of the crystal's operations that keep the nearby atoms within 0.07 Å (0.2 Å in a flexible network, if its bonds match), and the main spins and their couplings within 15%, in HSE06 or on a mesh if one was run. Spins and tensors are averaged over it, since the supercell and its k-point often have less symmetry than the defect. Where they split like nuclei by more than that, the group found is too low. A shell is the nuclei of one element that lie about as far from the defect's middle and whose principal values match within about 5% of the largest, by symmetry or by chance. Its values are their mean, and its place, neighbours and axis are those of one of them. Only the defect's own atoms, those with the most spin and the most strongly coupled are given, and none that lies nearly as close to the defect's image in the next cell. The values are for one frozen structure, whose spin can be gathered on fewer atoms than ESR finds. A real centre that hops or tunnels between like distortions shows their average, and one on another of the host's sites may differ.", "approximate_point_group": "C1", "shells": [{"nucleus": "⁶⁷Zn", "count": 1, "role": "the defect's own", "place_Å": "0.47 0.78 0.76", "from_the_nearest_atom_with_the_most_spin_Å": 2.01, "neighbours": "4 O at 1.84 to 2.04 Å", "spin_on_each_atom": {"HSE06": 0.004, "DD-PBE0": 0.003, "r²SCAN": 0.012, "PBEsol": 0.015}, "spin_in_its_sphere_in_HSE06": {"s": -0.003, "p": -0.005, "d": 0.012}, "isotropic_a_MHz": {"HSE06": -12.8, "DD-PBE0": -12.6, "r²SCAN": -13.6, "PBEsol": -10.6}, "axial_b_MHz": {"HSE06": -1.32, "DD-PBE0": -1.28, "r²SCAN": -2.16, "PBEsol": -2.35}, "principal_values_in_HSE06_MHz": [-15.4, -11.8, -11.1], "axis_of_b_in_HSE06": "0.63 0.77 0.09", "quadrupole_coupling_eQVzz/h_MHz": {"HSE06": -30.3, "DD-PBE0": -30.5, "r²SCAN": -27.7, "PBEsol": -26.3}, "η_in_HSE06": 0.31}, {"nucleus": "¹H", "count": 1, "role": "the defect's own", "place_Å": "-0.47 -0.78 -0.76", "from_the_nearest_atom_with_the_most_spin_Å": 3.27, "neighbours": "1 O at 1.02 Å", "spin_on_each_atom": {"HSE06": 0.0, "DD-PBE0": 0.0, "r²SCAN": 0.0, "PBEsol": 0.0}, "isotropic_a_MHz": {"HSE06": 0.0, "DD-PBE0": 0.0, "r²SCAN": 0.01, "PBEsol": 0.03}, "axial_b_MHz": {"HSE06": 1.74, "DD-PBE0": 1.76, "r²SCAN": 1.57, "PBEsol": 1.35}, "principal_values_in_HSE06_MHz": [3.47, -1.95, -1.53], "axis_of_b_in_HSE06": "-0.03 0.98 0.19"}, {"nucleus": "¹⁷O", "count": 1, "role": "the one with the most spin in HSE06", "place_Å": "-0.71 2.32 0.24", "neighbours": "2 Ga at 1.91 to 2.04 Å and 1 Zn at 2.01 Å", "spin_on_each_atom": {"HSE06": 0.737, "DD-PBE0": 0.751, "r²SCAN": 0.635, "PBEsol": 0.527}, "spin_in_its_sphere_in_HSE06": {"s": 0.014, "p": 0.612}, "isotropic_a_MHz": {"HSE06": -67.3, "DD-PBE0": -68.9, "r²SCAN": -95.6, "PBEsol": -34.0}, "core's_part_of_a_in_HSE06_MHz": 98.6, "axial_b_MHz": {"HSE06": -114, "DD-PBE0": -117, "r²SCAN": -99.6, "PBEsol": -81.0}, "principal_values_in_HSE06_MHz": [-296, 47.6, 46.8], "axis_of_b_in_HSE06": "-0.24 -0.01 0.97", "quadrupole_coupling_eQVzz/h_MHz": {"HSE06": -10.1, "DD-PBE0": -10.4, "r²SCAN": -7.76, "PBEsol": -5.02}, "η_in_HSE06": 0.29}, {"nucleus": "¹⁷O", "count": 1, "place_Å": "-0.20 2.28 -2.13", "from_the_nearest_atom_with_the_most_spin_Å": 2.43, "neighbours": "3 Ga at 1.86 to 2.01 Å", "spin_on_each_atom": {"HSE06": 0.202, "DD-PBE0": 0.194, "r²SCAN": 0.227, "PBEsol": 0.236}, "spin_in_its_sphere_in_HSE06": {"s": 0.007, "p": 0.179}, "isotropic_a_MHz": {"HSE06": -46.9, "DD-PBE0": -47.2, "r²SCAN": -52.6, "PBEsol": -31.5}, "core's_part_of_a_in_HSE06_MHz": 29.4, "axial_b_MHz": {"HSE06": -34.4, "DD-PBE0": -33.3, "r²SCAN": -37.7, "PBEsol": -37.5}, "principal_values_in_HSE06_MHz": [-116, -12.5, -12.4], "axis_of_b_in_HSE06": "-0.22 0.01 0.98", "quadrupole_coupling_eQVzz/h_MHz": {"HSE06": 1.91, "DD-PBE0": 2.04, "r²SCAN": 1.49, "PBEsol": 1.5}, "η_in_HSE06": 0.14}, {"nucleus": "⁶⁹Ga", "count": 1, "place_Å": "0.32 3.87 0.69", "from_the_nearest_atom_with_the_most_spin_Å": 1.91, "neighbours": "4 O at 1.81 to 1.91 Å", "spin_on_each_atom": {"HSE06": -0.006, "DD-PBE0": -0.006, "r²SCAN": -0.006, "PBEsol": -0.004}, "spin_in_its_sphere_in_HSE06": {"s": -0.004, "p": -0.009, "d": 0.003}, "isotropic_a_MHz": {"HSE06": -65.2, "DD-PBE0": -65.1, "r²SCAN": -65.6, "PBEsol": -53.9}, "axial_b_MHz": {"HSE06": -1.01, "DD-PBE0": -1.02, "r²SCAN": -1.26, "PBEsol": -1.22}, "principal_values_in_HSE06_MHz": [-67.2, -64.9, -63.4], "axis_of_b_in_HSE06": "0.11 0.99 0.02", "quadrupole_coupling_eQVzz/h_MHz": {"HSE06": 32.4, "DD-PBE0": 32.8, "r²SCAN": 28.8, "PBEsol": 26.1}, "η_in_HSE06": 0.63}, {"nucleus": "⁶⁹Ga", "count": 1, "place_Å": "-2.73 2.28 0.04", "from_the_nearest_atom_with_the_most_spin_Å": 2.04, "neighbours": "6 O at 1.92 to 2.06 Å", "spin_on_each_atom": {"HSE06": -0.006, "DD-PBE0": -0.006, "r²SCAN": -0.006, "PBEsol": -0.004}, "spin_in_its_sphere_in_HSE06": {"s": -0.003, "p": -0.005}, "isotropic_a_MHz": {"HSE06": -46.4, "DD-PBE0": -46.1, "r²SCAN": -46.2, "PBEsol": -41.2}, "axial_b_MHz": {"HSE06": -0.18, "DD-PBE0": -0.18, "r²SCAN": -0.45, "PBEsol": -0.27}, "principal_values_in_HSE06_MHz": [-46.8, -46.4, -46.1], "axis_of_b_in_HSE06": "0.95 0.30 0.03", "quadrupole_coupling_eQVzz/h_MHz": {"HSE06": 11.6, "DD-PBE0": 11.7, "r²SCAN": 10.7, "PBEsol": 10.5}, "η_in_HSE06": 0.95}, {"nucleus": "⁶⁹Ga", "count": 1, "place_Å": "-1.18 0.77 -2.63", "from_the_nearest_atom_with_the_most_spin_Å": 3.3, "neighbours": "4 O at 1.81 to 1.86 Å", "spin_on_each_atom": {"HSE06": -0.002, "DD-PBE0": -0.002, "r²SCAN": -0.002, "PBEsol": -0.001}, "spin_in_its_sphere_in_HSE06": {"s": -0.002, "p": -0.002, "d": 0.001}, "isotropic_a_MHz": {"HSE06": -26.9, "DD-PBE0": -26.0, "r²SCAN": -33.3, "PBEsol": -28.6}, "axial_b_MHz": {"HSE06": 0.47, "DD-PBE0": 0.47, "r²SCAN": 0.67, "PBEsol": 0.77}, "principal_values_in_HSE06_MHz": [-27.7, -27.0, -25.9], "axis_of_b_in_HSE06": "-0.07 0.23 0.97", "quadrupole_coupling_eQVzz/h_MHz": {"HSE06": -25.4, "DD-PBE0": -25.4, "r²SCAN": -24.4, "PBEsol": -24.0}, "η_in_HSE06": 0.35}, {"nucleus": "⁶⁹Ga", "count": 1, "place_Å": "-1.16 3.82 -2.61", "from_the_nearest_atom_with_the_most_spin_Å": 3.25, "neighbours": "4 O at 1.82 to 1.87 Å", "spin_on_each_atom": {"HSE06": -0.003, "DD-PBE0": -0.003, "r²SCAN": -0.003, "PBEsol": -0.001}, "spin_in_its_sphere_in_HSE06": {"s": -0.001, "p": -0.002, "d": 0.001}, "isotropic_a_MHz": {"HSE06": -23.2, "DD-PBE0": -22.4, "r²SCAN": -29.0, "PBEsol": -25.6}, "axial_b_MHz": {"HSE06": 0.52, "DD-PBE0": 0.52, "r²SCAN": 0.68, "PBEsol": 0.74}, "principal_values_in_HSE06_MHz": [-23.9, -23.5, -22.1], "axis_of_b_in_HSE06": "-0.15 -0.21 0.97", "quadrupole_coupling_eQVzz/h_MHz": {"HSE06": 19.9, "DD-PBE0": 19.9, "r²SCAN": 19.5, "PBEsol": 19.4}, "η_in_HSE06": 0.8}], "agreement_between_methods": {"about": "Each is against HSE06. The overlap is 1 − Σ|s − s′|/Σ(|s| + |s′|) over all atoms, and is 1 where their spins are the same. The counts and the mean are over the shells above that have a principal value of 5 MHz or more in HSE06, and the mean is of the changes' sizes, in the principal value whose axis lies nearest to that of HSE06's largest. DD-PBE0 has nearly HSE06's share of exact exchange in this host, so their agreement is little test.", "DD-PBE0": {"overlap_of_the_atoms'_spins": 0.99, "shells_with_the_same_sign_of_a": "7 of 7", "same_strongest_shell": true, "mean_change_in_the_largest_principal_value_percent": 2}, "r²SCAN": {"overlap_of_the_atoms'_spins": 0.9, "shells_with_the_same_sign_of_a": "7 of 7", "same_strongest_shell": true, "mean_change_in_the_largest_principal_value_percent": 11}, "PBEsol": {"overlap_of_the_atoms'_spins": 0.8, "shells_with_the_same_sign_of_a": "7 of 7", "same_strongest_shell": true, "mean_change_in_the_largest_principal_value_percent": 13}}, "host_crystal": {"space_group": "C2/m", "primitive_cell_Å": ["0.0000 3.0398 0.0000", "-1.3888 0.0000 5.6410", "6.1283 -1.5199 0.0022"], "supercell_matrix": [[-2, -2, -1], [-4, 1, 0], [1, -1, -2]], "nearest_image_Å": 12.6}, "run_times": ["a rough start in PBEsol or PBEsol+U, an HSE06 relaxation, and the couplings in HSE06 and then in the three other methods, in VASP (171 atoms): 10,293 s on 32 vCPUs (AMD EPYC)."]}